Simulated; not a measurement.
{"formula": "V3S", "space_group": "I-42m", "property": "phonon spectrum", "method": {"name": "harmonic phonons by finite displacements in r²SCAN", "program": "The DFT code for the forces and phonopy 4.13 for the interpolation, with our own scripts for the force constants and sums", "known_error": "In our tests on crystals that r²SCAN makes metals without moments, the entropy at 298 K was typically 2% from the measured one and at worst 13% too low (13 crystals), the highest optical frequency at Γ, without any longitudinal shift, typically 4% and at worst 14% (14), and the zone's boundary wasn't tested."}, "notes": ["The force constants are from frozen waves at 8 distinct wavevectors, on a superlattice that is at least 18 Å across.", "The k-mesh stands for a supercell 38 Å across, and not the 48 or more that we aim at in a metal, to keep within our limits on one calculation's memory and time.", "The electrons are smeared by 0.15 eV, which weakens any anomaly that comes from the Fermi surface.", "The sums over the modes are given whether or not the crystal survives to each temperature, and leave out anharmonicity, thermal expansion and the electrons' part.", "The k-points can move a metal's low modes far: in our tests a denser mesh raised one by half in one metal, and made a large imaginary one real in another.", "An instability that the Fermi surface causes between the calculated wavevectors could be missed, as could a weak one to a uniform strain.", "The Debye temperature is that of a Debye spectrum with the same mean frequency, and can lie far from the usual one, which rests on the sound waves.", "The dispersion's lines are in the reciprocal axes of the conventional cell, and run from Γ up to the wave that doubles the primitive cell. A point with * is interpolated, which is least sure for the lowest branches, and can make a real mode imaginary.", "Wavevectors q are in the reciprocal axes of the conventional cell. After ≡ comes the shortest equivalent one.", "The remaining notes are on the crystal's structure and ground state.", "A real form can lie above another if it is made at high pressure or temperature. DFT can also misrank two forms, as r²SCAN puts rutile above anatase, and hcp Co above bcc."], "structure": {"cell": {"a": 9.399, "c": 4.523}, "sites": [["V", "8f", 0.3578, 0, 0], ["V", "8i", 0.0914, 0.0914, 0.2381], ["V", "8i", 0.2001, 0.2001, 0.7403], ["S", "8g", 0.2882, 0, 0.5]], "relaxed_in": "r²SCAN", "starting_structure": "a measured one from the Crystallography Open Database"}, "values": {"has_imaginary_modes": false, "highest_frequency_cm-1": 460, "optical_frequencies_at_gamma_cm-1": [58, 133, 148, 148, 163, 163, 165, 182, 195, 197, 197, 199, 209, 213, 216, 216, 225, 239, 239, 250, 250, 250, 259, 261, 273, 273, 276, 280, 282, 282, 294, 301, 310, 336, 353, 353, 358, 405, 414, 414, 415, 424, 444, 444, 458], "frequencies_at_zone_boundary_cm-1": {"q = (1/2, 1/2, 0)": [75, 76, 93, 103, 138, 155, 157, 162, 164, 174, 181, 182, 187, 190, 193, 210, 220, 223, 225, 228, 233, 241, 242, 248, 251, 256, 258, 263, 272, 274, 277, 281, 288, 288, 297, 305, 342, 345, 350, 356, 407, 408, 412, 421, 433, 442, 445, 460], "q = (1/2, 0, 1/2)": [115, 121, 125, 139, 146, 156, 158, 175, 178, 182, 192, 200, 203, 206, 207, 215, 224, 226, 229, 231, 235, 236, 238, 241, 246, 250, 252, 256, 261, 263, 270, 275, 279, 283, 283, 291, 333, 342, 342, 349, 406, 408, 415, 415, 417, 426, 432, 446], "q = (0, 0, 1) ≡ (1, 0, 0)": [119, 123, 130, 130, 144, 144, 146, 148, 154, 154, 179, 206, 206, 206, 215, 215, 227, 230, 230, 230, 230, 233, 233, 235, 243, 247, 254, 256, 258, 258, 274, 274, 285, 291, 300, 304, 346, 346, 346, 357, 406, 413, 413, 419, 433, 448, 448, 456]}, "dispersion_cm-1": {"(ζ, 0, 0)": {"ζ = 0": [0, 0, 0, 58, 133, 148, 148, 163, 163, 165, 182, 195, 197, 197, 199, 209, 213, 216, 216, 225, 239, 239, 250, 250, 250, 259, 261, 273, 273, 276, 280, 282, 282, 294, 301, 310, 336, 353, 353, 358, 405, 414, 414, 415, 424, 444, 444, 458], "ζ = 1/2*": [71, 79, 96, 117, 134, 144, 144, 149, 160, 166, 183, 186, 188, 198, 208, 214, 222, 222, 225, 233, 237, 239, 244, 246, 250, 250, 260, 265, 271, 271, 272, 279, 286, 289, 297, 307, 339, 348, 353, 354, 407, 408, 413, 418, 432, 443, 447, 458], "ζ = 1": [119, 123, 130, 130, 144, 144, 146, 148, 154, 154, 179, 206, 206, 206, 215, 215, 227, 230, 230, 230, 230, 233, 233, 235, 243, 247, 254, 256, 258, 258, 274, 274, 285, 291, 300, 304, 346, 346, 346, 357, 406, 413, 413, 419, 433, 448, 448, 456]}, "(ζ, ζ, 0)": {"ζ = 0": [0, 0, 0, 58, 133, 148, 148, 163, 163, 165, 182, 195, 197, 197, 199, 209, 213, 216, 216, 225, 239, 239, 250, 250, 250, 259, 261, 273, 273, 276, 280, 282, 282, 294, 301, 310, 336, 353, 353, 358, 405, 414, 414, 415, 424, 444, 444, 458], "ζ = 1/4*": [43, 51, 75, 94, 134, 140, 149, 157, 161, 170, 178, 189, 194, 195, 207, 209, 219, 221, 222, 230, 234, 240, 244, 248, 249, 257, 265, 267, 269, 273, 278, 284, 285, 291, 299, 308, 338, 350, 352, 357, 407, 410, 412, 418, 429, 443, 445, 459], "ζ = 1/2": [75, 76, 93, 103, 138, 155, 157, 162, 164, 174, 181, 182, 187, 190, 193, 210, 220, 223, 225, 228, 233, 241, 242, 248, 251, 256, 258, 263, 272, 274, 277, 281, 288, 288, 297, 305, 342, 345, 350, 356, 407, 408, 412, 421, 433, 442, 445, 460]}, "(0, 0, ζ)": {"ζ = 0": [0, 0, 0, 58, 133, 148, 148, 163, 163, 165, 182, 195, 197, 197, 199, 209, 213, 216, 216, 225, 239, 239, 250, 250, 250, 259, 261, 273, 273, 276, 280, 282, 282, 294, 301, 310, 336, 353, 353, 358, 405, 414, 414, 415, 424, 444, 444, 458], "ζ = 1/2*": [118, 118, 129, 141, 145, 145, 162, 176, 176, 191, 196, 201, 203, 203, 209, 213, 213, 217, 230, 230, 238, 241, 241, 241, 241, 244, 249, 265, 265, 270, 274, 277, 277, 278, 285, 289, 334, 334, 345, 351, 403, 414, 414, 416, 417, 427, 427, 449], "ζ = 1": [119, 123, 130, 130, 144, 144, 146, 148, 154, 154, 179, 206, 206, 206, 215, 215, 227, 230, 230, 230, 230, 233, 233, 235, 243, 247, 254, 256, 258, 258, 274, 274, 285, 291, 300, 304, 346, 346, 346, 357, 406, 413, 413, 419, 433, 448, 448, 456]}}, "density_of_states": {"bin_width_cm-1": 25, "percent_of_modes": [0, 0, 1, 2, 4, 5, 7, 9, 10, 15, 12, 10, 1, 7, 2, 0, 9, 6, 1]}, "mean_frequency_cm-1": 260, "mean_frequency_by_element_cm-1": {"V": 237, "S": 328}, "debye_temperature_of_the_mean_frequency_K": 499, "widest_gap_cm-1": 38, "branch_groups": [{"branches": 36, "range_cm-1": [0, 310], "kinetic_energy_percent": {"V": 89, "S": 11}}, {"branches": 4, "range_cm-1": [333, 358], "kinetic_energy_percent": {"S": 51, "V": 49}}, {"branches": 8, "range_cm-1": [396, 460], "kinetic_energy_percent": {"S": 74, "V": 26}}], "zero_point_energy_meV_per_atom": 48.4, "vibrational_free_energy_meV_per_atom": {"50 K": 48, "100 K": 47, "200 K": 37, "298 K": 17, "600 K": -82, "1000 K": -272}, "vibrational_entropy_J_per_K_mol_atoms": {"50 K": 0.8, "100 K": 4.8, "200 K": 14.8, "298 K": 22.9, "600 K": 39.0, "1000 K": 51.5}, "isochoric_heat_capacity_J_per_K_mol_atoms": {"50 K": 2.4, "100 K": 9.9, "200 K": 18.6, "298 K": 21.7, "600 K": 24.1, "1000 K": 24.6}, "isochoric_specific_heat_at_298_K_J_per_g_K": 0.469, "mean_on_site_force_constant_N_per_m": {"V": 186, "S": 228}, "rms_displacement_along_one_axis_at_298_K_Å": {"V": 0.064, "S": 0.069}, "rms_displacement_along_one_axis_at_0_K_Å": {"V": 0.04, "S": 0.045}, "rms_displacement_by_axis_at_298_K_Å": {"V": {"c": 0.063, "perpendicular to c": 0.065}, "S": {"c": 0.063, "perpendicular to c": 0.072}}}, "ground_state": {"method": "r²SCAN", "program": "dft", "energy_above_hull_meV_per_atom": 43, "magnetic_order": "none"}, "notes_on_the_results": {"notes": ["The zone's boundary is listed only where a wave doubles the cell. The softest mode there has 69% of its kinetic energy on V and 31% on S, and moves the atoms mostly perpendicular to c.", "The remaining notes are on the crystal's structure and ground state.", "Another structure of this formula, one from the Materials Project in space group P4_2/nbc, lies 12 meV per atom below the crystal."]}, "run_times": {"this_property": ["r²SCAN single point (16 atoms, 192 k-points): 20 s on 4 vCPUs (AMD EPYC).", "r²SCAN single point, 48 runs: from 14 s (16 atoms, 192 k-points) to 2.1 min (32 atoms, 96 k-points) on 16 vCPUs (AMD EPYC), summing to 55 min.", "r²SCAN single point, 74 runs: from 62 s (32 atoms, 96 k-points) to 14 min (96 atoms, 32 k-points) on 16 vCPUs, summing to 5.5 h.", "phonopy, phonon spectrum and thermal properties from given force constants (16 atoms): 2 s on 4 vCPUs (AMD EPYC).", "phonopy, phonon density of states from given force constants (16 atoms): 2 s on 4 vCPUs (AMD EPYC).", "phonopy, phonon dispersion from given force constants (16 atoms): 1 s on 4 vCPUs (AMD EPYC).", "Together these used 103 vCPU-hours."]}}